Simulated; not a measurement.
{"formula": "Nb6Co7", "space_group": "R-3m", "property": "a calculation that gave no result", "of": {"calculation": "a slab", "settings": {"faces": 3, "most_electrons": 2100, "hybrid_electrons": 1200, "states": true, "thickness": 12, "hybrid": false}, "face": "(1 0 -1 1)", "cut": "1 of 2"}, "method": {"name": "a slab, for the crystal as relaxed in r²SCAN", "program": "dft"}, "notes": ["The remaining notes are on the crystal's structure and ground state.", "r²SCAN puts the magnetic metals Cr, Fe and Co too low in energy beside many of their compounds, so one that has been made can seem unstable, most of all where that element is among its competing phases.", "r²SCAN can give a metal moments that are too large, or that the real one lacks, and can choose the wrong order."], "caution": "The crystal's structure or ground state is in some doubt; see the notes after the results.", "structure": {"cell": {"a": 4.857, "c": 26.46}, "sites": [["Nb", "6c", 0, 0, 0.1685], ["Nb", "6c", 0, 0, 0.3478], ["Nb", "6c", 0, 0, 0.451], ["Co", "3a", 0, 0, 0], ["Co", "18h", 0.1681, 0.8319, 0.925]], "relaxed_in": "r²SCAN", "starting_structure": "a calculated one from the Materials Project"}, "ground_state": {"method": "r²SCAN", "program": "dft", "energy_above_hull_meV_per_atom": 37, "magnetic_order": "antiferromagnetic", "kind_of_order_is_decided_in_this_method": false}, "notes_on_the_results": {"notes": ["The slab of (1 0 -1 1) gave no values. A run needed more time or memory than it was given.", "The remaining notes are on the crystal's structure and ground state.", "The magnetic order is undecided, since the lowest states are too close to rank with confidence."]}, "run_times": {"this_calculation": ["The learned potential PET-OMat, first guess at the structure, which DFT may not use (26 atoms): 10 s on 4 vCPUs (AMD EPYC).", "The learned potential PET-OMat, screening and relaxations of candidate slabs, 3 runs (at most 96 atoms): from 50 s (1 face) to 1.7 min (6 faces) on 16 vCPUs (Intel Xeon), summing to 3.5 min.", "r²SCAN relaxation in a fixed cell, 2 runs (spin-polarised, cell with vacuum, 6 steps): 6.3 min (26 atoms, 64 k-points) and 3.7 h (78 atoms, 16 k-points) on 16 vCPUs (AMD EPYC).", "r²SCAN single point, 2 runs (26 atoms, spin-polarised): 4.5 min (144 k-points, cell with vacuum) and 14 min (576 k-points) on 16 vCPUs (Intel Xeon).", "r²SCAN single point, 2 runs (spin-polarised): 6.3 min (26 atoms, 612 k-points) and 16 min (78 atoms, 36 k-points, cell with vacuum) on 32 vCPUs (AMD EPYC).", "r²SCAN relaxation in a fixed cell, unfinished, 2 runs (78 atoms, 24 k-points, spin-polarised, cell with vacuum): 8.3 h each on 16 vCPUs (AMD EPYC).", "r²SCAN relaxation in a fixed cell, with its SCF unconverged, 2 runs (78 atoms, 16 k-points, spin-polarised, cell with vacuum): 4.2 to 6.7 h each on 16 vCPUs (AMD EPYC).", "r²SCAN relaxation in a fixed cell, out of memory (78 atoms, 16 k-points, spin-polarised, cell with vacuum): 7 s on 32 vCPUs (AMD EPYC).", "Together these used 519 vCPU-hours."]}}